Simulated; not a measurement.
{"formula": "Cr3Si4", "space_group": "I4/mmm", "property": "Bader charges", "method": {"name": "r²SCAN, with Bader's analysis of the density", "program": "our DFT code", "known_error": "In our tests on over 100 crystals, our DFT code's and VASP's mean charges of an element differed by 0.01 e in the median, and by about 0.3 e at most, in perchlorates, where our DFT code's match a calculation with all the electrons."}, "notes": ["Sites are numbered by element in the order of the structure's list, and are given only where an element's atoms differ by 0.05 e or more.", "A Bader charge is not an oxidation state: in a salt it's usually smaller, and in an alloy it also counts how the atoms share the space.", "Our own script averages the atoms' charges, and gives any maximum of the density on a bond between two like atoms of a non-metal or metalloid to those atoms.", "Electrons between the atoms, as in an electride, count as an atom's unless the density has a maximum there.", "The remaining notes are on the crystal's structure and ground state.", "r²SCAN puts the magnetic metals Cr, Fe and Co too low in energy beside many of their compounds, so one that has been made can seem unstable, most of all where that element is among its competing phases."], "structure": {"cell": {"a": 3.023, "c": 17.748}, "sites": [["Cr", "2a", 0, 0, 0], ["Cr", "4e", 0, 0, 0.2906], ["Si", "4e", 0, 0, 0.1448], ["Si", "4e", 0, 0, 0.4312]], "relaxed_in": "r²SCAN", "starting_structure": "a calculated one from the Alexandria database"}, "values": {"mean_charges_e": {"Cr": 0.33, "Si": -0.25}, "charges_of_unlike_sites_e": {"Si1": -0.31, "Si2": -0.18}, "mean_basin_volumes_Å3": {"Cr": 10.4, "Si": 12.5}}, "ground_state": {"method": "r²SCAN", "program": "our DFT code", "energy_above_hull_meV_per_atom": 64, "magnetic_order": "none"}, "run_times": {"this_property": ["Our DFT code, r²SCAN single point with Bader charges (7 atoms, 1,024 k-points): 18 s on 4 vCPUs (AMD EPYC)."]}}